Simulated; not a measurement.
{"material": "amorphous SiO₂/largely crystalline HfO₂ with an oxide layer of 50% Ba and 50% Nd", "family": "dipole layers between amorphous silica and largely crystalline hafnia", "design": {"dopant": "Ba", "codopant": "Nd", "share": 50}, "added_cations_1e14_per_cm2": {"Ba": 3.63, "Nd": 3.63}, "method": "Learned potentials made this structure. NEP89 quenched the two films, and PET-MAD relaxed them, and then, with every mass set to 25 u, melted the middle of the stack at 5000 K, held it at 3200 K for 4.5 ps, cooled it to 1400 K in 9 ps and then to 100 K, and relaxed it. r²SCAN in our DFT code at 500 eV (PAW, Γ point, dipole correction) then relaxed it for up to 12 steps, towards 0.12 eV/Å. Atoms tagged 0 stayed where the potentials put them, and those tagged 2 moved as one body. The undoped stacks' and crystalline oxides' values were calculated beforehand in our DFT code, with the same PAW files. A threshold shift is the vacuum step of a blank, which is the same stack with a layer of HfO₂, less this stack's. The learned potential is poor for open 4f shells, so it melted La in place of Nd, and only the DFT relaxation tells the two apart. There Nd is trivalent, with its 4f electrons held in the core, so their levels are left out of the gap.", "check_against_measurements": "This method missed its check: for six elements, differences between mean shifts were 0.32 V off, where 0.25 was allowed and predicting no change gives 0.44. That supports a large change's direction, and not its size. The other quantities are unchecked. No measured shift was compared for Ba. No measured shift was compared for Nd.", "limits": "There is no silicon channel, gate metal or fixed charge, and the layer was put at the interface by hand. The potentials have no explicit long-range electrostatics. PET-MAD's energies favour large dipoles more than r²SCAN's do, so it probably exaggerates differences between layers. The slab's free faces can set its gap. The melt's height is fixed by an assumed volume for each oxide, which the added thickness mostly repeats.", "note": "This is one small glass. Its step scatters from glass to glass by 0.6 to 1.2 V, depending on the layer, so only the mean of many is a prediction. A state's shares are as our DFT code divides it among the atoms, and another division would give other shares.", "caution": "Some of these results are doubtful; see the notes after them.", "zero_of_the_shifts": "The blank only adds HfO₂ to HfO₂, which should shift nothing, yet its vacuum step lies 0.26 ± 0.05 V from that of the stack with no layer, for an unknown cause. So the zero of these shifts is unsure by about that much, and those from the blank were mostly more negative than the measured ones.", "threshold_shift_of_all_cells_V": {"mean": -1.04, "standard_error": 0.076, "cells": 128, "mean_from_the_stack_with_no_layer": -0.775}, "r2SCAN": {"vacuum_step_hafnia_less_silica_eV": 0.097, "slab_gap_eV": 4.005, "highest_filled_state_shares": {"O": 0.95, "Si": 0.0, "Hf": 0.04, "Nd": 0.0, "Ba": 0.0}, "lowest_empty_state_shares": {"O": 0.69, "Si": 0.21, "Hf": 0.01, "Nd": 0.05, "Ba": 0.04}, "threshold_shift_V": -1.722, "largest_force_left_eV_per_angstrom": 0.099, "dopants": {"Ba": {"effective_coordination_number": 6.06, "oxygen_bond_angstrom": 2.762, "share_of_its_oxygens_on_Si": 0.5, "share_of_its_oxygens_on_Hf": 0.69}, "Nd": {"effective_coordination_number": 5.2, "oxygen_bond_angstrom": 2.364, "share_of_its_oxygens_on_Si": 0.56, "share_of_its_oxygens_on_Hf": 0.61}}, "Si_O_Si_bridges": 40, "oxygens_on_one_Si": 16, "O_O_bonds": 0}, "structure_from_the_learned_potentials": {"cell_angstrom": [10.5, 10.5, 30.0], "elements": "O Si O O O O O O O O O O O Si Si Si O O Si Si O O O O Si Si O Si Si O Si O Si O O O O Si O Si Si O O O Si O O O O O Si O O O O O O O Si O Si O Si O O Si Si Si Si O O O O Hf O O O Hf O O O Hf O O Hf O O Hf Hf O O Hf O O O O Hf O O O O Hf Hf O Hf O Hf Hf O Hf O O O Hf O O Hf O O Hf O O O Hf Hf O Hf O O O O Hf Hf O O Hf O O O O O Hf O O O Nd Ba O O Ba Ba O O O O Nd Nd Nd O Ba O O", "tags": "100110001110111100110010000011100110110001111101011010011110000111001100121121222111221122211111122121222221211212221121221121112212211221112221111111111111111111", "positions_angstrom": [[5.516, 0.549, 13.111], [8.002, 7.991, 6.223], [7.133, 3.147, 7.594], [7.839, 6.632, 9.662], [1.102, 6.702, 10.479], [8.863, 3.274, 5.686], [6.727, 7.056, 5.836], [1.797, 2.548, 8.673], [7.804, 4.799, 17.332], [2.049, 2.79, 12.109], [4.416, 8.155, 16.414], [3.029, 1.208, 6.759], [0.958, 8.54, 12.168], [5.074, 9.623, 12.503], [1.005, 1.594, 11.854], [5.815, 7.991, 17.172], [7.755, 9.486, 5.561], [6.931, 1.698, 5.337], [3.365, 3.732, 11.963], [5.012, 1.84, 17.455], [6.109, 5.636, 7.969], [7.339, 0.576, 7.697], [0.583, 4.375, 9.73], [2.779, 5.827, 8.575], [5.842, 5.8, 6.382], [6.678, 1.872, 8.464], [9.803, 2.257, 8.142], [6.895, 0.259, 6.139], [4.437, 8.908, 9.704], [6.133, 1.525, 16.307], [10.498, 7.454, 11.352], [10.271, 7.116, 8.354], [10.006, 3.238, 6.823], [2.229, 4.383, 18.741], [3.89, 4.198, 13.397], [5.298, 10.439, 6.141], [6.086, 4.935, 10.461], [6.175, 3.394, 11.032], [10.113, 4.796, 7.269], [2.876, 5.554, 6.975], [8.895, 7.682, 9.012], [6.909, 2.273, 10.02], [7.008, 3.281, 12.403], [5.205, 9.819, 10.822], [6.589, 5.342, 16.393], [3.466, 9.236, 12.81], [8.03, 8.326, 7.808], [2.92, 4.955, 10.997], [1.516, 6.285, 6.39], [5.955, 8.396, 12.959], [2.312, 9.313, 11.67], [4.183, 9.732, 8.306], [4.619, 2.931, 11.258], [0.881, 2.665, 6.174], [4.234, 6.1, 6.251], [9.506, 8.404, 10.365], [8.729, 2.307, 14.953], [2.949, 8.648, 10.328], [1.848, 5.427, 9.886], [3.01, 3.944, 6.781], [10.464, 6.344, 6.93], [6.355, 4.455, 5.567], [4.367, 0.51, 7.344], [9.745, 6.583, 12.444], [10.496, 1.946, 10.601], [6.281, 6.205, 9.457], [2.219, 2.569, 7.093], [7.271, 3.165, 5.981], [0.354, 2.812, 9.313], [5.263, 7.488, 9.588], [9.401, 7.14, 5.924], [5.075, 1.674, 8.247], [7.318, 2.11, 21.024], [9.185, 10.146, 24.235], [4.087, 2.266, 20.932], [10.019, 5.173, 19.455], [5.685, 8.683, 22.842], [9.603, 0.723, 20.548], [2.185, 0.906, 22.655], [2.186, 3.431, 22.843], [7.436, 0.94, 24.611], [8.98, 6.47, 20.53], [3.29, 9.885, 20.257], [10.421, 1.374, 12.987], [7.434, 7.564, 23.131], [3.934, 6.191, 24.603], [5.957, 2.678, 18.54], [3.458, 5.799, 18.053], [2.186, 10.148, 24.236], [3.936, 8.998, 24.663], [9.183, 0.9, 22.652], [5.887, 3.388, 20.393], [7.168, 5.038, 20.514], [9.568, 5.674, 15.339], [2.465, 5.275, 16.35], [5.439, 7.378, 18.658], [10.287, 0.701, 14.972], [3.936, 0.94, 24.606], [2.186, 8.681, 22.844], [9.487, 0.214, 16.87], [5.686, 6.157, 22.65], [2.108, 8.285, 20.443], [3.935, 2.316, 23.136], [9.185, 3.426, 22.847], [5.685, 4.9, 24.232], [7.432, 3.75, 24.662], [3.934, 7.567, 23.133], [1.99, 3.341, 16.731], [7.434, 8.998, 24.658], [2.472, 1.156, 20.281], [4.623, 4.971, 19.74], [0.436, 3.747, 24.662], [9.421, 2.136, 19.188], [5.686, 10.149, 24.235], [9.187, 8.677, 22.844], [0.432, 6.188, 24.612], [8.756, 9.064, 17.783], [3.933, 7.477, 21.057], [9.189, 6.15, 22.651], [0.496, 3.453, 19.313], [2.18, 6.155, 22.653], [3.936, 3.75, 24.661], [10.476, 3.855, 17.32], [9.597, 5.807, 17.349], [0.435, 7.561, 23.137], [5.086, 5.201, 16.912], [5.666, 6.504, 20.473], [0.264, 7.486, 20.988], [0.436, 8.997, 24.663], [7.435, 6.191, 24.603], [3.901, 2.632, 16.546], [2.185, 4.899, 24.235], [7.434, 2.313, 23.137], [1.186, 2.132, 15.445], [2.38, 7.433, 18.698], [0.436, 2.312, 23.136], [5.685, 3.432, 22.841], [7.336, 7.628, 21.042], [4.341, 0.664, 18.289], [0.687, 2.243, 21.008], [5.688, 0.906, 22.654], [9.185, 4.898, 24.235], [0.433, 0.938, 24.607], [0.801, 10.175, 20.234], [1.125, 9.733, 15.033], [5.41, 2.547, 14.31], [8.073, 0.106, 12.127], [10.14, 7.795, 16.895], [9.071, 9.718, 14.151], [5.893, 10.168, 20.254], [2.468, 9.753, 17.125], [6.784, 6.978, 16.254], [6.809, 9.249, 17.424], [8.529, 9.924, 19.565], [1.884, 0.328, 11.382], [8.224, 2.307, 17.202], [10.317, 7.897, 14.523], [8.865, 4.207, 13.789], [8.577, 7.153, 18.684], [4.499, 6.695, 14.24], [6.717, 4.628, 14.929], [1.777, 1.913, 18.517]]}, "structure_after_r2SCAN": {"cell_angstrom": [10.5, 10.5, 30.0], "elements": "O Si O O O O O O O O O O O Si Si Si O O Si Si O O O O Si Si O Si Si O Si O Si O O O O Si O Si Si O O O Si O O O O O Si O O O O O O O Si O Si O Si O O Si Si Si Si O O O O Hf O O O Hf O O O Hf O O Hf O O Hf Hf O O Hf O O O O Hf O O O O Hf Hf O Hf O Hf Hf O Hf O O O Hf O O Hf O O Hf O O O Hf Hf O Hf O O O O Hf Hf O O Hf O O O O O Hf O O O Nd Ba O O Ba Ba O O O O Nd Nd Nd O Ba O O", "tags": "100110001110111100110010000011100110110001111101011010011110000111001100121121222111221122211111122121222221211212221121221121112212211221112221111111111111111111", "positions_angstrom": [[5.506, 0.701, 13.109], [8.002, 7.991, 6.223], [7.133, 3.147, 7.594], [7.868, 6.606, 9.651], [1.093, 6.708, 10.505], [8.863, 3.274, 5.686], [6.727, 7.056, 5.836], [1.797, 2.548, 8.673], [7.946, 5.037, 17.309], [2.117, 2.783, 12.077], [4.466, 8.254, 16.45], [3.029, 1.208, 6.759], [1.002, 8.612, 12.153], [5.104, 9.757, 12.508], [1.109, 1.567, 11.79], [5.919, 8.199, 17.144], [7.755, 9.486, 5.561], [6.931, 1.698, 5.337], [3.409, 3.755, 11.962], [5.318, 2.056, 17.362], [6.109, 5.636, 7.969], [7.339, 0.576, 7.697], [0.587, 4.388, 9.731], [2.779, 5.827, 8.575], [5.842, 5.8, 6.382], [6.678, 1.872, 8.464], [9.803, 2.257, 8.142], [6.895, 0.259, 6.139], [4.48, 8.932, 9.717], [6.469, 1.926, 16.198], [10.522, 7.521, 11.369], [10.271, 7.116, 8.354], [10.006, 3.238, 6.823], [2.362, 4.737, 18.725], [3.929, 4.243, 13.391], [5.298, 10.439, 6.141], [6.096, 4.957, 10.454], [6.206, 3.422, 11.031], [10.113, 4.796, 7.269], [2.876, 5.554, 6.975], [8.895, 7.682, 9.012], [6.925, 2.3, 10.01], [7.042, 3.369, 12.405], [5.22, 9.888, 10.809], [6.686, 5.534, 16.41], [3.498, 9.345, 12.793], [8.03, 8.326, 7.808], [2.934, 4.97, 10.997], [1.516, 6.285, 6.39], [6.014, 8.558, 12.983], [2.371, 9.353, 11.63], [4.183, 9.732, 8.306], [4.656, 2.961, 11.244], [0.881, 2.665, 6.174], [4.234, 6.1, 6.251], [9.515, 8.419, 10.353], [9.104, 2.658, 14.825], [3.012, 8.59, 10.342], [1.854, 5.444, 9.9], [3.01, 3.944, 6.781], [10.464, 6.344, 6.93], [6.355, 4.455, 5.567], [4.367, 0.51, 7.344], [9.768, 6.708, 12.507], [10.52, 1.967, 10.614], [6.3, 6.216, 9.454], [2.219, 2.569, 7.093], [7.271, 3.165, 5.981], [0.356, 2.823, 9.319], [5.331, 7.529, 9.578], [9.401, 7.14, 5.924], [5.075, 1.674, 8.247], [7.469, 2.45, 21.031], [9.264, 10.555, 24.264], [4.168, 2.583, 20.945], [10.102, 5.524, 19.461], [5.764, 9.092, 22.87], [9.536, 1.186, 20.551], [2.264, 1.315, 22.684], [2.265, 3.84, 22.872], [7.515, 1.349, 24.639], [9.066, 6.829, 20.548], [3.256, 10.283, 20.051], [10.639, 1.201, 12.965], [7.513, 7.973, 23.16], [4.013, 6.6, 24.631], [6.129, 2.914, 18.532], [3.6, 6.142, 18.038], [2.265, 10.557, 24.265], [4.016, 9.408, 24.691], [9.262, 1.309, 22.681], [5.976, 3.688, 20.356], [7.251, 5.368, 20.546], [9.631, 5.977, 15.343], [2.699, 5.504, 16.312], [5.567, 7.644, 18.658], [10.502, 0.891, 15.006], [4.015, 1.349, 24.635], [2.265, 9.09, 22.873], [9.612, 0.546, 16.871], [5.765, 6.566, 22.678], [2.196, 8.624, 20.446], [4.014, 2.724, 23.164], [9.264, 3.835, 22.875], [5.764, 5.309, 24.26], [7.511, 4.159, 24.69], [4.013, 7.976, 23.162], [2.215, 3.568, 16.798], [7.513, 9.407, 24.687], [2.419, 1.506, 20.446], [4.722, 5.289, 19.793], [0.516, 4.156, 24.69], [9.551, 2.523, 19.105], [5.765, 10.558, 24.264], [9.266, 9.086, 22.872], [0.512, 6.597, 24.64], [8.835, 9.401, 17.77], [4.044, 7.921, 21.07], [9.268, 6.559, 22.679], [0.607, 3.839, 19.304], [2.259, 6.564, 22.681], [4.015, 4.159, 24.69], [10.665, 4.206, 17.292], [9.694, 6.135, 17.358], [0.514, 7.97, 23.165], [5.236, 5.361, 17.028], [5.76, 6.824, 20.516], [0.347, 7.846, 21.001], [0.515, 9.406, 24.692], [7.514, 6.6, 24.631], [4.123, 2.801, 16.499], [2.264, 5.308, 24.263], [7.513, 2.722, 23.165], [1.421, 2.225, 15.625], [2.47, 7.747, 18.729], [0.515, 2.721, 23.164], [5.764, 3.842, 22.87], [7.42, 7.986, 21.059], [4.795, 0.72, 18.016], [0.68, 2.694, 21.042], [5.767, 1.316, 22.683], [9.264, 5.307, 24.264], [0.512, 1.347, 24.636], [0.766, 10.612, 20.419], [1.273, 9.872, 15.04], [5.523, 2.722, 14.278], [8.121, 0.242, 12.316], [10.209, 8.096, 16.872], [9.122, 9.896, 14.318], [5.904, 10.478, 20.26], [2.665, 10.114, 17.155], [6.84, 7.158, 16.21], [6.933, 9.452, 17.277], [8.544, 10.346, 19.512], [1.983, 0.347, 11.188], [8.517, 2.666, 17.073], [10.391, 8.131, 14.552], [8.824, 4.608, 13.775], [8.671, 7.496, 18.692], [4.536, 6.794, 14.301], [6.767, 4.82, 14.925], [1.968, 2.269, 18.611]]}, "notes_on_the_results": {"known_limit": "Where our DFT code holds a lanthanide's 4f shell in the core, it uses pslibrary's PAW files with an added f projector. That projector was set by agreement with VASP, so a repeat in VASP isn't wholly independent. "}, "run_times": ["melt and quench of 2 cells with the learned potential PET-MAD, 64 runs (162 atoms): 2,136 to 4,537 s each on 4 vCPUs (AMD EPYC, Intel Xeon).", "r²SCAN relaxation in our DFT code, 128 runs (162 atoms): 134 to 1,223 s each on 16 vCPUs (AMD EPYC, Intel Xeon).", "HSE06 single point in our DFT code, 4 runs (162 atoms): 414 to 756 s each on 16 vCPUs (AMD EPYC, Intel Xeon)."]}